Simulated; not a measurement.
{"formula": "AuInS", "space_group": "P2_1/c", "property": "point defect", "of": {"defect": "In on S's site"}, "method": {"name": "HSE06 supercell at one k-point, with the atoms held where r²SCAN left them after a search in PBEsol, and corrected for its size", "program": "VASP 6.6.1, with our DFT code for the band gap and the permittivities, and pydefect 0.10.1 for the correction"}, "notes": ["Charges from +3 to −3 were calculated, in a supercell of 48 atoms whose images lie 9.9 Å apart. There, at one mean-value k-point, away from Γ, VASP relaxed 21 defect structures with PBEsol, and then, with r²SCAN, the best at each charge that the defect held. A relaxation stops, often at its first step in the second functional, once it is predicted to gain under 4 meV more in the first or 8 meV in the second, and that gain is counted. One that runs out of steps may have up to 50 meV left. The size correction (after Kumagai and Oba) uses a static permittivity of 12 to 25 by axis.", "VASP then ran HSE06 on seven of the defect's structures and on the perfect cell, with the atoms held. Those are the states that were stable in r²SCAN or might become so, and the hybrid hasn't tested any other charge. The valence-band top is the perfect cell's highest level, moved by r²SCAN's step from its k-point to the true top, and the gap of 1.4 eV is HSE06's by our DFT code. These values leave out spin–orbit coupling, which hardly changes the ground state's gap.", "The remaining notes are on the crystal's structure and ground state.", "The gap in r²SCAN is typically 20 to 30% too narrow, by our tests."], "caution": "Some of these results are doubtful; see the notes after them.", "values": {"host_band_gap_eV": 1.39, "stable_charges": [3, 2, 1, 0, -1], "further_charges_may_be_stable": true, "transition_levels": [{"charges": "+3/+2", "above_valence_band_eV": 0.66, "below_conduction_band_eV": 0.72}, {"charges": "+2/+1", "above_valence_band_eV": 0.76, "below_conduction_band_eV": 0.63}, {"charges": "+1/0", "above_valence_band_eV": 1.04, "below_conduction_band_eV": 0.34}, {"charges": "0/-1", "above_valence_band_eV": 1.08, "below_conduction_band_eV": 0.3}]}, "structure": {"cell": {"a": 6.608, "b": 6.419, "c": 7.206, "beta": 114.58}, "sites": [["Au", "4e", 0.2342, 0.2417, 0.2561], ["In", "4e", 0.3674, 0.6139, 0.1963], ["S", "4e", 0.1397, 0.6263, 0.8017]], "relaxed_in": "r²SCAN", "starting_structure": "a calculated one from the Alexandria database"}, "ground_state": {"method": "r²SCAN", "program": "our DFT code", "energy_above_hull_meV_per_atom": 42, "magnetic_order": "none"}, "notes_on_the_results": {"notes": ["As the Fermi level rises through the gap, the defect's charge goes from +3 to +2, then +1, then 0, then −1. (+3/+2) lies 0.66 eV above the valence-band top and 0.72 eV below the conduction-band bottom. (+2/+1) lies 0.76 eV above the valence-band top and 0.63 eV below the conduction-band bottom. (+1/0) lies 1.04 eV above the valence-band top and 0.34 eV below the conduction-band bottom. (0/−1) lies 1.08 eV above the valence-band top and 0.30 eV below the conduction-band bottom.", "Counting from the valence-band top, the study from r²SCAN's energies, in the same gap, has (+3/+2) at 0.69 eV; (+2/+1) at 0.80 eV; (+1/0) at 1.05 eV; (0/−1) at 1.12 eV.", "At a charge of −1, it has 3 Au at 2.61 to 2.94 Å and 1 In at 2.90 Å, where S had 2 Au at 2.49 Å and 2 In at 2.56 to 2.61 Å (of which 1 In is now 3.38 Å away), and lies 1.0 Å off the site. At a charge of 0, with one unpaired electron and 39% of the atoms' spin on three In and one Au, it has 3 Au at 2.62 to 3.03 Å and 1 In at 2.87 Å, where S had 2 Au at 2.49 Å and 2 In at 2.56 to 2.61 Å (of which 1 In is now 4.05 Å away), and lies 1.0 Å off the site. At a charge of +1, it has 3 Au at 2.65 to 3.00 Å, 1 In at 3.01 Å and 2 S at 3.11 Å, where S had 2 Au at 2.49 Å and 2 In at 2.56 to 2.61 Å (of which 1 In is now 4.05 Å away), and lies 1.1 Å off the site. At a charge of +2, with one unpaired electron and 51% of the atoms' spin on three In, two Au and one S, it has 3 Au at 2.70 to 2.98 Å, 2 S at 2.93 to 3.18 Å and 1 In at 3.04 Å, where S had 2 Au at 2.49 Å and 2 In at 2.56 to 2.61 Å (of which 1 In is now 4.24 Å away), and lies 1.2 Å off the site. At a charge of +3, it has 3 Au at 2.76 to 2.94 Å, 2 S at 2.84 to 3.23 Å and 1 In at 3.09 Å, where S had 2 Au at 2.49 Å and 2 In at 2.56 to 2.61 Å (of which 1 In is now 4.36 Å away), and lies 1.3 Å off the site.", "Not every starting structure settled in the search for a distortion that traps an electron at a charge of +1, so a lower state at a charge of 0 may have been missed.", "No charge more positive than +3 was calculated, though it may reach one, so a level may be missing. Only the nearest neighbours are listed, so longer bonds may be left out.", "The charges +2 and 0 are stable by 0.05 eV at most, which is within this method's error, so they may not all be stable."], "on_the_method": {"known_error": "This sort of defect wasn't checked systematically, but donors' levels deeper than 0.1 eV were 0.3 eV from measured ones on average, and anion vacancies' 0.5 eV."}}, "run_times": {"this_property": ["Our DFT code, r²SCAN single point (12 atoms, 36 k-points): 12 s on 4 vCPUs (Intel Xeon).", "Our DFT code, HSE06 single point with band energies (12 atoms, 64 k-points, bands at 7 k-points): 3.3 min on 16 vCPUs (AMD EPYC).", "Our DFT code, r²SCAN single point with band energies (12 atoms, 80 k-points, bands at 4 k-points): 20 s on 4 vCPUs (Intel Xeon).", "Our DFT code, r²SCAN DFPT Γ-point phonons, permittivity and Born charges with their ground state (12 atoms, 90 k-points, 7×7×7 k-mesh for the density and further k-points of its own for the field's response): 2.1 min on 16 vCPUs (AMD EPYC).", "pydefect, finite-size charge corrections, 30 runs: 1 to 2 s each on 4 vCPUs, summing to 52 s.", "Its runs, timed or not, include those on the perfect crystal, and the semilocal search for the defect's structures."]}}